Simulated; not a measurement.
{"material": "amorphous SiO₂/largely crystalline HfO₂ with an oxide layer of 50% Sr and 50% Zr", "family": "dipole layers between amorphous silica and largely crystalline hafnia", "design": {"dopant": "Zr", "codopant": "Sr", "share": 50}, "added_cations_1e14_per_cm2": {"Sr": 3.63, "Zr": 3.63}, "method": "Learned potentials made this structure. NEP89 quenched the two films, and PET-MAD relaxed them, and then, with every mass set to 25 u, melted the middle of the stack at 5000 K, held it at 3200 K for 4.5 ps, cooled it to 1400 K in 9 ps and then to 100 K, and relaxed it. r²SCAN at 500 eV (PAW, Γ point, dipole correction) then relaxed it for up to 12 steps, towards 0.12 eV/Å. Atoms tagged 0 stayed where the potentials put them, and those tagged 2 moved as one body. The undoped stacks' and crystalline oxides' values were calculated beforehand in the DFT code, with the same PAW files. A threshold shift is the vacuum step of a blank, which is the same stack with a layer of HfO₂, less this stack's.", "check_against_measurements": "This method missed its check: for six elements, differences between mean shifts were 0.32 V off, where 0.25 was allowed and predicting no change gives 0.44. That supports a large change's direction, and not its size. The other quantities are unchecked. Measured with Sr alone, in other stacks: the most negative of five caps of unknown dose (Kirsch et al., Applied Physics Letters, 2008), whose shifts were 0.25 to 0.6 V in size (Sivasubramani et al., VLSI Symposium 2007). No measured shift was compared for Zr.", "limits": "There is no silicon channel, gate metal or fixed charge, and the layer was put at the interface by hand. The potentials have no explicit long-range electrostatics. PET-MAD's energies favour large dipoles more than r²SCAN's do, so it probably exaggerates differences between layers. The slab's free faces can set its gap. The melt's height is fixed by an assumed volume for each oxide, which the added thickness mostly repeats.", "note": "This is one small glass. Its step scatters from glass to glass by 0.6 to 1.2 V, depending on the layer, so only the mean of many is a prediction. A state's shares are as the DFT code divides it among the atoms, and another division would give other shares.", "zero_of_the_shifts": "The blank only adds HfO₂ to HfO₂, which should shift nothing, yet its vacuum step lies 0.26 ± 0.05 V from that of the stack with no layer, for an unknown cause. So the zero of these shifts is unsure by about that much, and those from the blank were mostly more negative than the measured ones.", "threshold_shift_of_all_cells_V": {"mean": -0.602, "standard_error": 0.078, "cells": 128, "mean_from_the_stack_with_no_layer": -0.338}, "r2SCAN": {"vacuum_step_hafnia_less_silica_eV": -0.257, "slab_gap_eV": 3.849, "highest_filled_state_shares": {"Si": 0.0, "O": 0.94, "Hf": 0.06, "Zr": 0.0, "Sr": 0.0}, "lowest_empty_state_shares": {"Si": 0.0, "O": 0.52, "Hf": 0.46, "Zr": 0.01, "Sr": 0.0}, "threshold_shift_V": -0.904, "largest_force_left_eV_per_angstrom": 0.07, "dopants": {"Sr": {"effective_coordination_number": 5.33, "oxygen_bond_angstrom": 2.562, "share_of_its_oxygens_on_Si": 0.4, "share_of_its_oxygens_on_Hf": 0.65}, "Zr": {"effective_coordination_number": 5.37, "oxygen_bond_angstrom": 2.075, "share_of_its_oxygens_on_Si": 0.32, "share_of_its_oxygens_on_Hf": 0.63}}, "Si_O_Si_bridges": 42, "oxygens_on_one_Si": 12, "O_O_bonds": 0}, "structure_from_the_learned_potentials": {"cell_angstrom": [10.5, 10.5, 30.0], "elements": "Si Si O O Si O Si O Si Si O O O O O O Si O O Si O O Si O O O O O Si O O O O Si O O Si Si O O Si O Si Si O O Si Si O O O O O O Si O O O O O O O Si O O Si O Si Si O O Si O O O O O O Hf O Hf O O O Hf O O O O O O O Hf O O Hf O O O Hf O Hf Hf Hf Hf O Hf O Hf Hf O Hf O O O O O Hf O O Hf Hf O O Hf Hf O O O O O O O O O Hf Hf O O O Hf O Hf Hf O O O O O O Zr O O Zr Sr Zr O Sr O Sr Zr O Sr O", "tags": "01010000111000011101111001001111111001100001110001010110001110011110111022211112211121111122122211112122122121122121211221212111121112221121111211111111111111111111", "positions_angstrom": [[4.026, 0.804, 6.424], [7.851, 3.006, 12.141], [7.85, 9.579, 5.578], [8.108, 6.664, 10.037], [6.425, 9.243, 6.335], [7.815, 1.216, 8.791], [9.622, 6.257, 6.253], [5.628, 2.714, 9.071], [4.952, 9.04, 10.118], [2.866, 2.556, 10.969], [2.51, 5.177, 15.212], [0.784, 2.546, 5.733], [5.471, 4.987, 5.784], [0.204, 5.222, 5.552], [9.85, 6.064, 7.872], [3.562, 8.533, 9.387], [6.439, 1.494, 9.728], [1.466, 10.128, 9.831], [6.724, 6.075, 7.845], [6.633, 6.427, 9.392], [0.03, 4.564, 10.146], [3.708, 3.872, 10.538], [0.202, 3.9, 11.636], [9.876, 7.841, 5.906], [8.093, 5.905, 5.743], [5.544, 0.097, 9.979], [2.8, 4.302, 5.672], [1.184, 4.244, 7.745], [8.626, 8.017, 10.777], [0.274, 10.161, 12.281], [1.644, 6.428, 9.205], [2.45, 1.957, 9.538], [9.738, 3.003, 14.707], [4.789, 4.084, 9.364], [5.839, 5.155, 9.966], [3.598, 0.368, 7.957], [8.024, 10.09, 8.701], [2.605, 7.358, 10.127], [5.935, 7.827, 9.723], [4.524, 2.376, 6.268], [1.084, 0.961, 6.036], [5.212, 10.276, 5.951], [9.383, 9.387, 6.147], [9.08, 10.143, 16.205], [0.392, 4.903, 12.864], [3.758, 1.651, 11.957], [1.238, 4.073, 6.134], [2.177, 0.593, 8.746], [4.113, 4.438, 7.925], [7.442, 2.293, 13.569], [6.049, 7.687, 5.937], [4.812, 8.832, 11.757], [2.629, 0.649, 5.555], [8.035, 9.467, 10.212], [8.325, 2.286, 14.988], [6.734, 9.429, 7.938], [9.28, 9.691, 7.753], [1.032, 0.646, 7.624], [6.974, 1.961, 11.205], [1.487, 2.895, 11.756], [10.17, 8.23, 10.498], [10.432, 10.447, 5.454], [4.257, 4.004, 6.367], [9.42, 2.875, 11.787], [8.13, 7.882, 12.331], [0.791, 9.3, 11.073], [3.384, 7.37, 13.633], [0.467, 5.274, 8.765], [4.252, 7.354, 12.296], [10.411, 1.577, 18.816], [1.933, 8.178, 11.359], [6.55, 6.152, 6.25], [5.418, 9.86, 23.734], [7.883, 8.441, 22.391], [2.868, 9.984, 23.847], [8.731, 0.645, 14.919], [2.193, 3.039, 20.192], [0.196, 1.249, 21.866], [3.954, 4.995, 19.883], [10.391, 10.011, 23.89], [9.719, 1.437, 23.537], [2.4, 6.58, 20.129], [0.185, 8.282, 21.864], [2.441, 1.362, 18.192], [9.486, 4.774, 23.404], [2.939, 1.772, 14.898], [7.739, 2.869, 19.105], [2.853, 4.418, 18.121], [7.446, 2.717, 16.212], [0.23, 4.865, 21.834], [2.979, 6.641, 23.775], [7.908, 4.589, 22.22], [1.064, 10.3, 18.375], [0.483, 3.1, 23.684], [8.352, 6.466, 23.865], [6.639, 10.045, 22.164], [8.11, 0.226, 17.386], [4.322, 7.319, 16.301], [5.191, 5.252, 21.652], [3.296, 3.443, 16.169], [5.447, 1.385, 21.928], [3.503, 8.505, 19.905], [4.122, 8.323, 23.285], [1.812, 3.096, 22.158], [8.545, 1.006, 19.13], [2.635, 8.35, 21.871], [1.524, 10.047, 22.241], [7.638, 5.221, 17.36], [4.174, 1.137, 23.538], [8.358, 5.044, 19.246], [4.97, 4.764, 16.622], [9.545, 8.116, 23.442], [0.292, 6.526, 23.746], [5.155, 8.5, 21.493], [2.713, 4.888, 21.93], [8.736, 8.657, 15.713], [5.7, 1.827, 24.546], [8.698, 6.736, 16.373], [9.801, 9.578, 19.139], [8.57, 3.046, 24.246], [6.848, 6.415, 22.347], [1.112, 3.204, 18.454], [7.958, 0.956, 22.816], [4.581, 3.838, 14.345], [4.242, 5.024, 23.439], [8.243, 8.302, 19.39], [8.966, 5.648, 14.587], [7.742, 6.648, 20.467], [2.005, 10.115, 20.241], [3.399, 3.101, 23.608], [5.94, 5.029, 19.047], [1.184, 3.342, 16.404], [9.282, 6.861, 18.418], [5.471, 6.853, 23.721], [2.652, 1.232, 22.016], [1.606, 6.551, 22.176], [0.401, 4.735, 14.912], [7.458, 10.16, 20.212], [5.931, 4.38, 24.226], [4.737, 2.934, 19.491], [5.751, 6.491, 17.5], [0.123, 6.198, 16.222], [3.614, 1.375, 19.906], [6.76, 2.894, 23.306], [4.468, 6.95, 18.985], [2.482, 8.908, 18.054], [4.534, 10.209, 19.318], [6.657, 6.556, 15.212], [5.48, 0.3, 14.415], [0.176, 10.33, 16.468], [6.12, 3.325, 17.714], [7.014, 8.033, 17.856], [3.68, 6.52, 11.01], [4.565, 1.9, 13.798], [2.066, 6.659, 17.448], [7.502, 6.189, 13.363], [7.447, 4.536, 12.245], [7.245, 10.14, 13.023], [10.165, 4.39, 18.983], [0.772, 1.045, 14.092], [4.424, 5.996, 14.748], [5.502, 6.44, 12.852], [4.539, 10.128, 16.698], [4.772, 2.142, 16.863]]}, "structure_after_r2SCAN": {"cell_angstrom": [10.5, 10.5, 30.0], "elements": "Si Si O O Si O Si O Si Si O O O O O O Si O O Si O O Si O O O O O Si O O O O Si O O Si Si O O Si O Si Si O O Si Si O O O O O O Si O O O O O O O Si O O Si O Si Si O O Si O O O O O O Hf O Hf O O O Hf O O O O O O O Hf O O Hf O O O Hf O Hf Hf Hf Hf O Hf O Hf Hf O Hf O O O O O Hf O O Hf Hf O O Hf Hf O O O O O O O O O Hf Hf O O O Hf O Hf Hf O O O O O O Zr O O Zr Sr Zr O Sr O Sr Zr O Sr O", "tags": "01010000111000011101111001001111111001100001110001010110001110011110111022211112211121111122122211112122122121122121211221212111121112221121111211111111111111111111", "positions_angstrom": [[4.026, 0.804, 6.424], [7.84, 3.015, 12.116], [7.85, 9.579, 5.578], [8.096, 6.676, 10.028], [6.425, 9.243, 6.335], [7.815, 1.216, 8.791], [9.622, 6.257, 6.253], [5.628, 2.714, 9.071], [4.935, 9.046, 10.101], [2.855, 2.557, 10.944], [2.511, 5.195, 15.144], [0.784, 2.546, 5.733], [5.471, 4.987, 5.784], [0.204, 5.222, 5.552], [9.85, 6.064, 7.872], [3.539, 8.544, 9.374], [6.435, 1.49, 9.721], [1.466, 10.156, 9.849], [6.724, 6.075, 7.845], [6.62, 6.432, 9.39], [0.006, 4.55, 10.122], [3.698, 3.877, 10.535], [0.183, 3.882, 11.607], [9.876, 7.841, 5.906], [8.093, 5.905, 5.743], [5.539, 0.098, 9.953], [2.8, 4.302, 5.672], [1.184, 4.244, 7.745], [8.63, 8.021, 10.765], [0.216, 10.158, 12.27], [1.635, 6.424, 9.205], [2.452, 1.978, 9.5], [9.739, 3.026, 14.647], [4.785, 4.081, 9.366], [5.829, 5.159, 9.962], [3.598, 0.368, 7.957], [8.024, 10.09, 8.701], [2.59, 7.367, 10.123], [5.914, 7.832, 9.693], [4.524, 2.376, 6.268], [1.084, 0.961, 6.036], [5.212, 10.276, 5.951], [9.383, 9.387, 6.147], [9.074, 10.163, 16.156], [0.374, 4.903, 12.814], [3.742, 1.628, 11.91], [1.238, 4.073, 6.134], [2.177, 0.593, 8.746], [4.113, 4.438, 7.925], [7.425, 2.326, 13.551], [6.049, 7.687, 5.937], [4.807, 8.84, 11.734], [2.629, 0.649, 5.555], [8.029, 9.469, 10.209], [8.331, 2.317, 14.953], [6.734, 9.429, 7.938], [9.28, 9.691, 7.753], [1.032, 0.646, 7.624], [6.961, 1.961, 11.196], [1.47, 2.88, 11.723], [10.168, 8.239, 10.456], [10.432, 10.447, 5.454], [4.257, 4.004, 6.367], [9.405, 2.852, 11.753], [8.155, 7.887, 12.318], [0.772, 9.309, 11.068], [3.379, 7.402, 13.607], [0.467, 5.274, 8.765], [4.252, 7.368, 12.276], [10.404, 1.609, 18.707], [1.909, 8.185, 11.35], [6.55, 6.152, 6.25], [5.33, 9.893, 23.639], [7.795, 8.474, 22.296], [2.78, 10.016, 23.752], [8.737, 0.68, 14.882], [2.15, 3.062, 20.098], [0.091, 1.288, 21.758], [3.914, 5.019, 19.798], [10.303, 10.044, 23.795], [9.631, 1.47, 23.442], [2.341, 6.611, 20.031], [0.09, 8.307, 21.763], [2.447, 1.382, 18.097], [9.398, 4.807, 23.309], [3.004, 1.73, 14.855], [7.744, 2.904, 19.066], [2.854, 4.436, 18.025], [7.473, 2.757, 16.185], [0.121, 4.9, 21.725], [2.891, 6.674, 23.68], [7.819, 4.622, 22.125], [1.051, 10.336, 18.304], [0.395, 3.133, 23.589], [8.264, 6.499, 23.77], [6.551, 10.078, 22.069], [8.125, 0.251, 17.346], [4.317, 7.337, 16.249], [5.119, 5.263, 21.569], [3.332, 3.445, 16.095], [5.359, 1.418, 21.833], [3.453, 8.53, 19.826], [4.034, 8.356, 23.19], [1.724, 3.129, 22.063], [8.555, 1.032, 19.094], [2.547, 8.383, 21.776], [1.436, 10.08, 22.146], [7.636, 5.248, 17.343], [4.086, 1.17, 23.443], [8.398, 5.079, 19.212], [4.992, 4.792, 16.547], [9.456, 8.149, 23.347], [0.204, 6.559, 23.651], [5.083, 8.517, 21.411], [2.625, 4.921, 21.836], [8.729, 8.68, 15.654], [5.612, 1.86, 24.451], [8.684, 6.755, 16.341], [9.8, 9.626, 19.102], [8.482, 3.079, 24.151], [6.76, 6.448, 22.253], [1.114, 3.216, 18.34], [7.87, 0.989, 22.721], [4.58, 3.84, 14.278], [4.154, 5.057, 23.344], [8.245, 8.336, 19.348], [8.965, 5.663, 14.544], [7.72, 6.679, 20.402], [1.962, 10.154, 20.161], [3.31, 3.134, 23.514], [5.896, 5.061, 18.99], [1.212, 3.328, 16.287], [9.297, 6.898, 18.381], [5.383, 6.886, 23.627], [2.564, 1.265, 21.922], [1.518, 6.584, 22.082], [0.413, 4.756, 14.866], [7.423, 10.18, 20.134], [5.842, 4.412, 24.131], [4.702, 2.968, 19.432], [5.74, 6.528, 17.46], [0.108, 6.196, 16.185], [3.586, 1.413, 19.849], [6.672, 2.927, 23.211], [4.433, 6.984, 18.924], [2.466, 8.937, 17.97], [4.494, 10.241, 19.268], [6.671, 6.58, 15.184], [5.51, 0.299, 14.355], [0.175, 10.337, 16.398], [6.137, 3.373, 17.684], [7.04, 8.034, 17.797], [3.671, 6.533, 10.996], [4.607, 1.897, 13.728], [2.048, 6.683, 17.38], [7.506, 6.193, 13.339], [7.457, 4.551, 12.188], [7.332, 10.132, 13.037], [10.187, 4.419, 18.855], [0.8, 1.054, 14.088], [4.419, 6.011, 14.712], [5.503, 6.456, 12.827], [4.47, 10.196, 16.633], [4.8, 2.18, 16.821]]}, "run_times": ["melt and quench of 2 cells with the learned potential PET-MAD, 64 runs (164 atoms): 3,184 to 4,962 s each on 4 vCPUs (AMD EPYC, Intel Xeon).", "r²SCAN relaxation, 128 runs (164 atoms): 120 to 1,260 s each on 16 vCPUs (AMD EPYC, Intel Xeon).", "HSE06 single point, 4 runs (164 atoms): 461 to 1,024 s each on 16 vCPUs (AMD EPYC, Intel Xeon)."]}